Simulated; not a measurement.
{"formula": "CaIrPtGa2", "space_group": "P4/nmm", "property": "Bader charges", "method": {"name": "r²SCAN, with Bader's analysis of the density", "program": "our DFT code", "known_error": "In our tests on over 100 crystals, our DFT code's and VASP's mean charges of an element differed by 0.01 e in the median, and by about 0.3 e at most, in perchlorates, where our DFT code's match a calculation with all the electrons."}, "notes": ["Sites are numbered by element in the order of the structure's list, and are given only where an element's atoms differ by 0.05 e or more.", "A Bader charge is not an oxidation state: in a salt it's usually smaller, and in an alloy it also counts how the atoms share the space.", "Our own script averages the atoms' charges, and gives any maximum of the density on a bond between two like atoms of a non-metal or metalloid to those atoms.", "Electrons between the atoms, as in an electride, count as an atom's unless the density has a maximum there.", "The values leave out spin–orbit coupling."], "structure": {"origin_choice": 2, "cell": {"a": 4.274, "c": 10.128}, "sites": [["Ca", "2c", 0.25, 0.25, 0.2329], ["Ir", "2a", 0.75, 0.25, 0], ["Pt", "2c", 0.25, 0.25, 0.6313], ["Ga", "2b", 0.75, 0.25, 0.5], ["Ga", "2c", 0.25, 0.25, 0.877]], "relaxed_in": "r²SCAN", "starting_structure": "a calculated one from the Open Quantum Materials Database"}, "values": {"mean_charges_e": {"Ca": 1.46, "Ir": -1.04, "Pt": -1.47, "Ga": 0.52}, "charges_of_unlike_sites_e": {"Ga1": 0.56, "Ga2": 0.48}, "mean_basin_volumes_Å3": {"Ca": 13.5, "Ir": 22.9, "Pt": 27.8, "Ga": 14.2}}, "ground_state": {"method": "r²SCAN", "program": "our DFT code", "energy_above_hull_meV_per_atom": 0, "magnetic_order": "none"}, "run_times": {"this_property": ["Our DFT code, r²SCAN single point with Bader charges (10 atoms, 486 k-points): 18 s on 4 vCPUs (AMD EPYC)."]}}